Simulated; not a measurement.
{"step": "CH3CH2I* → CH3CHI* + H*", "covered_by": "hfac*, 2 in the cell, or 1.3 a nm²", "abbreviations": {"hfac": "hexafluoroacetylacetonate, C5HO2F6"}, "face": "Rh(111)", "about": "Part of a network of reactions for the thermal atomic layer deposition of Rh on itself. The slab was cut from the crystal at rev-vdW-DF2's lattice (a = 3.811 Å), and is 6.6 Å thick, with its lowest 50% of atoms held. In rev-vdW-DF2's tests of this slab with Cl, CO and an adatom, a finer k-mesh than the energies' moved an energy of adsorption by up to 0.01 eV (0.6%), a wider cell (where the site was the same) by 0.04 eV (2.1%), and more held layers by 0.06 eV (3.0%), where the percentages are of those energies' mean size. The clean slab has no moment in rev-vdW-DF2, but r²SCAN+rVV10 has a magnetic state that is 3 meV an atom lower, which isn't used.", "method": "Plane-wave PAW DFT in our DFT code. rev-vdW-DF2 made the structures and vibrations, from starts that learned potentials proposed, and r²SCAN+rVV10, optB88-vdW and RPBE are single points on those structures. optB88-vdW is close kin to rev-vdW-DF2, so their agreement shows little. RPBE has no dispersion, so it binds large fragments too weakly, to the slab and to each other. A star marks what is adsorbed. Energies are electronic, with no zero-point energy unless they say so. PET-MAD ran with D3 dispersion. The slab is Rh100, with its lowest 50 atoms held, in a cell of 1.57 nm² by 25 Å, with a dipole correction. Its k-mesh is 2×2 shifted for structures and 3×3 for energies, which are extrapolated from a Gaussian smearing of 0.2 eV. Each energy had a search for lower electronic states. rev-vdW-DF2's also tested for a magnet, and the other methods have spin only where it found one. In a bond or a structure the slab's atoms are marked (s) and the layer's (l), and z is from the slab's highest atom under the layer alone. Atoms count as bonded within 1.22 times the sum of their covalent radii plus 0.1 Å, and hollows of different stacking aren't told apart. Wavenumbers are with the slab held still, so by the reduced mass the stretch of a bond to one of its atoms is too low, by up to about half where that atom is much the lighter. The layer is held still too, so the stretch of a heavy atom's bond to one of its light atoms can be several times too low. The layer's copies are spectators, and whatever the equation names is added to them. Every structure has that same count, which stay whole on the slab but are arranged anew, and its energy is taken against the layer alone, as its own search arranged it, which needn't be the lowest way. What is added can squeeze the spectators into the rest of a small cell, which can cost more than on a wide face at this coverage. Only a metal atom that is added, bare or in a complex, may bond to spectators, and not if one of its ligands is their like. Any other bond to one counts as another species, and so as another step. Whether such a layer would form, or last at a process's temperature, isn't tested here. Each reactant and product is at its lowest found, in a cell of its own with the whole layer.", "the_layer_alone_in_rev-vdW-DF2": {"copies_by_their_bonds": {"C to 1 Rh (×3); O to 1 Rh; O to 2 Rh": 2}}, "search": "The learned potential PET-MAD began 36 scans and 80 guesses with the bonds half made, and refined the lowest.", "known_errors": ["Against 15 barriers of small molecules on Ru, Rh, Ir and NiAl, derived from measurements (three are those of functionals that match molecular beams, one of them RPBE), the mean absolute error was 0.41 eV (46% of the mean size) in rev-vdW-DF2, 0.50 (55%) in r²SCAN+rVV10, 0.35 (39%) in optB88-vdW and 0.16 (18%) in RPBE. On average rev-vdW-DF2 put the 7 from the gas 0.56 eV (77%) too low, the 5 splittings on the surface 0.29 eV (31%) too low and the 3 recombinations 0.28 eV (22%) too high. In rev-vdW-DF2, 29 differences between them of over 0.2 eV (0.87 on average) were 58% off, and 86% had the right sign. So rev-vdW-DF2 missed our pass mark (0.2 eV and 25%, with differences under 50% off and 85% right in sign). RPBE met it. Trends between faces are barely tested. No measured case had a halogen, a precursor or a large ligand, or was on Mo or a silicide.", "That check is of clean faces. Among spectators only two values were checked, water's binding among O on Ru and CO's barrier to burning among O on Rh (with 0.44 of a layer, against the measured 0.5), and the mean absolute error was 0.18 eV (20% of the mean size) in rev-vdW-DF2, 0.33 (37%) in r²SCAN+rVV10, 0.18 (21%) in optB88-vdW and 0.27 (30%) in RPBE. These are too few for a pass.", "A lower arrangement may exist. A fragment that is no step's reactant has seldom had such a start.", "Of 161 random states and tops on covered faces, a search twice as long from another seed found one lower by over 0.1 eV for 29 (18%), by 1.12 eV at most, and only a higher one for 25. It found one for 1 of the 2 that had none.", "In 14 random cases with no spin in the narrower cells, VASP's r²SCAN+rVV10 gave the saddles' heights over their two ends within 0.008 eV of this program's on average (1.0% of their mean size), and 0.04 eV at worst."], "outcome": "Its barrier is unknown, which doesn't show that the step is slow. The search with the potential found no path from these reactants to these products. That may mean that the layer leaves it no room or reacts with it, or only that the search failed.", "reaction_energy_eV": {"covered": {"rev-vdW-DF2": -0.06, "r²SCAN+rVV10": -0.19, "optB88-vdW": 0.04, "RPBE": 0.18, "range": "0.37 eV, 315% of their mean size (0.23 eV without RPBE)", "signs": "differ"}}, "run_times": ["a search for a fragment's layers with the learned potential PET-MAD (184 atoms): 4,902 s on 16 vCPUs (AMD EPYC).", "anneals by molecular dynamics, and relaxations with a learned potential, and not DFT (128 atoms): 99 s on one shared H100.", "relaxations with a learned potential, and not DFT (128 atoms): 2 s on one shared H100.", "rev-vdW-DF2 relaxation of a slab in our DFT code, 4 runs (128 atoms): 282 to 428 s each on 16 vCPUs (AMD EPYC).", "rev-vdW-DF2 single point on a slab in our DFT code, with a search for lower electronic states (128 atoms): 1,895 s on 16 vCPUs (AMD EPYC).", "a search for a fragment's poses with the learned potential PET-MAD (108 atoms): 525 s on 16 vCPUs (Intel Xeon).", "a search for a step's saddles with the learned potential PET-MAD, 2 runs (108 to 136 atoms): 3,937 to 5,415 s each on 16 vCPUs (AMD EPYC, Intel Xeon).", "a search for a fragment's poses among spectators with the learned potential PET-MAD (136 atoms): 811 s on 16 vCPUs (Intel Xeon)."]}